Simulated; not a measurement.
{"formula": "HfNCl", "space_group": "R-3m", "property": "effective masses", "method": {"name": "r²SCAN+rVV10 without spin–orbit coupling or phonons, as the bare bands' conductivity masses, averaged over each edge's carriers at 300 K", "program": "The DFT code and BoltzTraP2 26.3.1", "known_error": "In our tests against HSE06 with spin–orbit coupling, r²SCAN's mean masses were 8% off for the electrons of 12 semiconductors and 13% off for the holes of nine, which were mostly too light."}, "notes": ["A carrier's mass is the harmonic mean over directions.", "The distance to the next band is the least at one k-point, among the states within 0.1 eV of the edge.", "Values are capped at 50 mₑ. A heavier mass is only rough, and the interpolation's noise can make it far too light.", "Coordinates of k are in the reciprocal axes of the conventional cell.", "The remaining notes are on the crystal's structure and ground state.", "The gap in r²SCAN+rVV10 is typically 20 to 30% too narrow, by our tests."], "values": {"electron_mass_mₑ": 0.89, "electron_masses_by_direction_mₑ": {"in the ab plane": 0.6, "along c": "over 50"}, "electron_density_of_states_mass_mₑ": 3.1, "effective_density_of_conduction_states_at_300_K_per_cm3": 1.4e+20, "conduction_bottom_at": "near k = (0.33, 0.33, 0)", "distance_to_the_next_conduction_band_eV": 1.22, "hole_mass_mₑ": 1.2, "hole_masses_by_direction_mₑ": {"in the ab plane": 1.5, "along c": 0.82}, "hole_density_of_states_mass_mₑ": 1.2, "effective_density_of_valence_states_at_300_K_per_cm3": 3.2e+19, "valence_top_at": "Γ", "distance_to_the_next_valence_band_eV": 1.43}, "structure": {"cell": {"a": 3.565, "c": 27.67}, "sites": [["Hf", "6c", 0, 0, 0.1196], ["N", "6c", 0, 0, 0.1976], ["Cl", "6c", 0, 0, 0.3878]], "relaxed_in": "r²SCAN+rVV10", "starting_structure": "a calculated one from the Materials Project"}, "ground_state": {"method": "r²SCAN+rVV10", "program": "dft", "energy_above_hull_meV_per_atom": 0, "magnetic_order": "none"}, "notes_on_the_results": {"notes": ["Electrons, whose edge lies at a point near k = (0.33, 0.33, 0): 0.60 mₑ in the ab plane and 69 along c, with a harmonic mean of 0.89. Their density-of-states mass, with all bands and valleys, is 3.14 mₑ. At the edge's own wavevector, the next band lies 1.26 eV higher. Among the states within 0.1 eV of the edge, that vertical distance falls to about 1.22 eV."]}, "run_times": {"this_property": ["r²SCAN+rVV10 single point with band energies, 4 runs (6 atoms, 100 k-points): from 6 s (bands at 1 k-point) to 17 s (bands at 207 k-points) on 4 vCPUs (AMD EPYC), summing to 47 s.", "r²SCAN+rVV10 single point with band energies, 2 runs (6 atoms, 100 k-points, bands at 320 k-points): 7 s each on 16 vCPUs (AMD EPYC).", "BoltzTraP2, band interpolation and Boltzmann transport (6 atoms, 2 bands, 410 irreducible k-points): 5 s on 4 vCPUs (AMD EPYC).", "Together these used 7.2 vCPU-minutes."]}}